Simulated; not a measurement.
{"formula": "CsTmMo2O8", "space_group": "P-3m1", "property": "Bader charges", "method": {"name": "r²SCAN, with Bader's analysis of the density", "program": "our DFT code", "known_error": "In our tests on ten compounds of lanthanides with 4f in the core, our DFT code's charge on the lanthanide was 0.03 to 0.08 e higher than VASP's, and no other element's differed by more."}, "notes": ["Sites are numbered by element in the order of the structure's list, and are given only where an element's atoms differ by 0.05 e or more.", "A Bader charge is not an oxidation state: in a salt it's usually smaller, and in an alloy it also counts how the atoms share the space.", "Our own script averages the atoms' charges, and gives any maximum of the density on a bond between two like atoms of a non-metal or metalloid to those atoms.", "The remaining notes are on the crystal's structure and ground state.", "Tm is calculated as trivalent, with its 4f electrons held in the core, so their moment and levels are left out. Its PAW file is pslibrary's, regenerated with an added f projector that was set by agreement with VASP.", "Tm's empty 4f level may really lie below the conduction band, and narrow the gap.", "The gap in r²SCAN is usually too narrow, unless a real 4f level lies inside it."], "structure": {"cell": {"a": 5.96, "c": 8.162}, "sites": [["Cs", "1a", 0, 0, 0], ["Tm", "1b", 0, 0, 0.5], ["Mo", "2d", "1/3", "2/3", 0.2682], ["O", "2d", "1/3", "2/3", 0.0572], ["O", "6i", 0.1698, 0.8302, 0.3375]], "relaxed_in": "r²SCAN", "starting_structure": "a calculated one from the Open Quantum Materials Database"}, "values": {"mean_charges_e": {"Cs": 0.91, "Tm": 2.31, "Mo": 2.73, "O": -1.09}, "charges_of_unlike_sites_e": {"O1": -0.96, "O2": -1.13}, "mean_basin_volumes_Å3": {"Cs": 36.5, "Tm": 12.5, "Mo": 11.6, "O": 19.6}}, "ground_state": {"method": "r²SCAN", "program": "our DFT code", "energy_above_hull_meV_per_atom": 14, "magnetic_order_without_4f_moments": "none"}, "notes_on_the_results": {"notes": ["The basins leave out 9% of the cell, where the density is under 0.001 electrons per bohr³.", "The remaining notes are on the crystal's structure and ground state.", "The crystal lies 14 meV per atom above another structure of this formula, one from the Materials Project in space group P2/c."]}, "run_times": {"this_property": ["Our DFT code, r²SCAN single point with Bader charges (12 atoms, 240 k-points): 31 s on 4 vCPUs (Intel Xeon)."]}}